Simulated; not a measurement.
{"formula": "Cu2InAlSe2S2", "space_group": "C2", "property": "orbital make-up of the electronic states", "method": {"name": "r²SCAN, with Löwdin's projections of the states", "program": "our DFT code", "known_error": "In our tests on 61 crystals, our DFT code and VASP agreed within 0.05 eV on a centre and 1 point on a share nine times in ten, but another choice of orbitals often changes a share by 10 to 60% of itself, and typically moves a centre by 0.1 eV, or by 0.3 for an early metal's d and 0.7 for a metal's p."}, "notes": ["Our DFT code projects the states on free atoms' orbitals, made orthogonal by Löwdin's method, and our own script averages over energy, so counts and shares are approximate.", "A shell's centre is the mean energy of the middle 80% of its filled states, over all its element's atoms, and its marks are the means around their 10% and 90% points. Its count includes its share of the bonds, so a formally empty shell has one too.", "Energies are from the valence-band top, and states are counted down to −12 eV, or −17 for In 5s, In 5p, Al 3p, Se 4p and S 3p. A shell may have gaps between its marks, so its centre is a mean and needn't be a level. Weight in a distant band can pull a mark far out, and the centre too.", "The shares of the highest filled and the lowest empty state are means over any states that are degenerate with them. Those within 0.3 eV can differ, since a flatter band nearby can outweigh that state.", "These states are calculated without spin–orbit coupling, which would split In 5p and Se 4p.", "The remaining notes are on the crystal's structure and ground state.", "r²SCAN puts Cu's and Ag's filled d levels too high, so such a compound's gap is typically 0.6 to 1.1 eV too narrow, and can close."], "caution": "Some of these results are doubtful; see the notes after them.", "values": {"filled_shells": {"Cu 3d": {"electrons_per_atom": 9.8, "centre_eV": -1.59, "lower_mark_eV": -3.6, "upper_mark_eV": -0.6}, "In 5s": {"electrons_per_atom": 1.0, "centre_eV": -6.87, "lower_mark_eV": -13.3, "upper_mark_eV": -2.9}, "In 5p": {"electrons_per_atom": 1.5, "centre_eV": null, "lower_mark_eV": null, "upper_mark_eV": -1.8}, "Al 3p": {"electrons_per_atom": 1.6, "centre_eV": null, "lower_mark_eV": null, "upper_mark_eV": -2.1}, "Se 4p": {"electrons_per_atom": 4.7, "centre_eV": -3.59, "lower_mark_eV": -5.9, "upper_mark_eV": -0.8}, "S 3p": {"electrons_per_atom": 4.8, "centre_eV": -4.19, "lower_mark_eV": -6.3, "upper_mark_eV": -1.4}}, "shares_within_0.3_eV_of_the_valence_band_top_percent": {"Cu 3d": 54, "Se 4p": 24, "S 3p": 17, "In 5p": 1, "Al 3p": 1, "the rest": 4}, "shares_within_0.3_eV_of_the_conduction_band_bottom_percent": {"In 5s": 24, "S 3p": 10, "Se 4p": 10, "Cu 3d": 4, "In 5p": 1, "the rest": 50}, "shares_of_the_highest_filled_state_percent": {"Cu 3d": 51, "S 3p": 24, "Se 4p": 21, "Al 3p": 1, "the rest": 3}, "shares_of_the_lowest_empty_state_percent": {"In 5s": 25, "Se 4p": 7, "S 3p": 6, "Cu 3d": 2, "the rest": 59}}, "structure": {"cell": {"a": 7.822, "b": 11.093, "c": 5.544, "beta": 134.79}, "sites": [["Cu", "2a", 0, 0, 0], ["Cu", "2b", 0, 0.7211, 0.5], ["In", "2a", 0, 0.4867, 0], ["Al", "2b", 0, 0.2293, 0.5], ["Se", "4c", 0.2315, 0.8518, 0.9993], ["S", "4c", 0.2331, 0.1162, 0.478]], "relaxed_in": "r²SCAN", "starting_structure": "a calculated one from the Open Quantum Materials Database"}, "ground_state": {"method": "r²SCAN", "program": "our DFT code", "energy_above_hull_meV_per_atom": 45, "magnetic_order": "none"}, "notes_on_the_results": {"notes": ["Part of In 5p lies far down, among the s bands, which pull its lower mark down to −13.8 eV, and can pull its centre too, which comes out at −6.25 eV, so neither is given as a value.", "Part of Al 3p lies far down, among the s bands, which pull its lower mark down to −13.9 eV, and can pull its centre too, which comes out at −7.13 eV, so neither is given as a value.", "The rest of the states lies in shells that aren't named, such as most elements' outer s, or in no orbital, as between the atoms. At the conduction-band bottom it is so large that the named shells are a poor description. Most metals' empty p shells aren't projected on, so their neighbours' counts and shares take in part of that weight."]}, "run_times": {"this_property": ["Our DFT code, r²SCAN single point with density of states (8 atoms, 6×6×6 k-mesh, 11×11×11 k-mesh for the density of states): 29 s on 16 vCPUs (AMD EPYC)."]}}